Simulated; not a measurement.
{"formula": "Li3NbO4", "space_group": "P2/c", "property": "relaxed structure and formation energy", "method": {"name": "r²SCAN", "program": "dft", "known_error": "On oxides and halides in our tests, it missed measured formation enthalpies by 0.07 eV per atom and volumes by 1% on average. Its competing phases and elements may have used any of our builds. Put on one zero, their energies agreed within 0.13 meV per atom in nine of ten, but about one magnetic run in fifty ended in another state."}, "notes": ["A learned potential took the relaxation's first steps, and DFT finished it. No distortion of lower symmetry was looked for, except any that an order of spins or orbitals brings, so the crystal may be unstable against one.", "The hull is built from a list of measured and predicted phases of these elements, in the same method. Most of those were relaxed by a learned potential and then loosely by DFT, which in a few left the potential's cell as it was.", "In our tests the cohesive energies of 22 transition metals missed by 0.4 eV per atom on average, and a compound carries its elements' errors in proportion.", "A label such as Li1 counts that element's sites, in the structure's order.", "The formation energy is relative to bcc Li, bcc Nb and O₂ molecules.", "In a wide-gap oxide of Ti, V, Nb, Ta, Mo or W, the gap in r²SCAN is typically 0 to 15% below the measured edge of absorption, by our tests."], "structure": {"cell": {"a": 5.11, "b": 6.009, "c": 5.109, "beta": 108.78}, "sites": [["Li", "2e", 0, 0.0884, 0.25], ["Li", "2e", 0, 0.6283, 0.25], ["Li", "2f", 0.5, 0.8713, 0.25], ["Nb", "2f", 0.5, 0.3416, 0.25], ["O", "4g", 0.257, 0.136, 0.0172], ["O", "4g", 0.2749, 0.3901, 0.4976]], "relaxed_in": "r²SCAN", "before_relaxation": {"source": "a calculated one from the Open Quantum Materials Database", "space_group": "P2/c", "cell": {"a": 5.129, "b": 6.005, "c": 5.147, "beta": 109.27}, "sites": [["Li", "2e", 0, 0.0978, 0.25], ["Li", "2e", 0, 0.6319, 0.25], ["Li", "2f", 0.5, 0.8711, 0.25], ["Nb", "2f", 0.5, 0.3405, 0.25], ["O", "4g", 0.2554, 0.1328, 0.0132], ["O", "4g", 0.2707, 0.3876, 0.4966]]}}, "values": {"formation_energy_eV_per_atom": -2.622, "energy_above_hull_meV_per_atom": 6, "cohesive_energy_eV_per_atom": 5.44, "band_gap_eV": 4.4, "gap_is_direct": false, "least_direct_gap_eV": 4.48, "density_g_per_cm3": 3.97, "volume_Å3_per_atom": 9.28, "magnetic_order": "none", "dimensions_of_bonding": 3, "is_polar": false, "nearest_neighbours_Å": {"Nb–O": 1.88, "Li–O": 2.06}, "neighbours": {"Li1": "6 O (4 at 2.06 and 2 at 2.39 Å) [LiO₆ octahedron, uneven bonds, angles 80 to 98°]", "Li2": "6 O (2 at 2.11, 2 at 2.12 and 2 at 2.19 Å) [LiO₆ octahedron, angles 84 to 96°]", "Li3": "6 O (4 at 2.12 and 2 at 2.13 Å) [LiO₆ octahedron, angles 83 to 96°]", "Nb": "6 O (2 at 1.88, 2 at 1.99 and 2 at 2.15 Å) [NbO₆ octahedron, uneven bonds, angles 79 to 98°]", "O1": "1 Nb at 1.88 Å and 5 Li at 2.06 to 2.13 Å", "O2": "2 Nb at 1.99 and 2.15 Å and 4 Li (2 at 2.12, 1 at 2.19 and 1 at 2.39 Å)"}, "shortest_distances_of_other_pairs_Å": {"Li–Li": 2.76, "Li–Nb": 2.83, "Nb–Nb": 3.19}, "lowest_mixture_of_other_formulas": [{"formula": "Li8Nb2O9", "space_group": "P-1", "share_of_atoms": 0.792, "formation_energy_eV_per_atom": -2.539, "structure_is_from": "the Materials Project"}, {"formula": "LiNbO3", "space_group": "R3c", "share_of_atoms": 0.208, "formation_energy_eV_per_atom": -2.797, "structure_is_from": "the Materials Project"}], "energy_above_that_mixture_meV_per_atom": -29}, "measured": ["Measured on Li3NbO4 (C2/m): volume 9.39 Å³/atom (20 K, diffraction)."], "notes_on_the_results": {"notes": ["Through its 6 O, Li1 shares edges with 10 Li and 2 Nb, and corners with 2 Li (Li–O–Li 170°) and 4 Nb. Through its 6 O, Li2 shares edges with 8 Li and 4 Nb, and corners with 4 Li (Li–O–Li 172 to 173°) and 2 Nb. Through its 6 O, Li3 shares edges with 8 Li and 4 Nb, and corners with 6 Li (Li–O–Li 170 to 173°). Through its 6 O, Nb shares edges with 10 Li and 2 Nb, and corners with 6 Li.", "The crystal lies 6 meV per atom above another structure of this formula, a measured one (COD 2009724) in space group I-43m. That structure has a formation energy of −2.628 eV per atom and 9.3 Å³ per atom, and is listed with 32 atoms in its primitive cell. On its own mesh of k-points, that structure's gap is 4.5 eV in r²SCAN.", "No moments survive from a start with parallel spins.", "The band gap is indirect, from a point near k = (0.09, 0.02, −0.26) to Γ. The least direct gap lies at a point near k = (0, 0.08, 0). Here k is in the reciprocal axes of the conventional cell."]}, "run_times": {"relaxation_and_ground_state": ["The learned potential PET-MAD, first guess at the structure, which DFT may not use (16 atoms): 14 s on 4 vCPUs (AMD EPYC).", "r²SCAN single point (16 atoms, 60 k-points, spin-polarised): 9 s on 4 vCPUs (AMD EPYC).", "r²SCAN single point (16 atoms, 280 k-points): 9 s on 16 vCPUs (AMD EPYC).", "r²SCAN relaxation (16 atoms, 60 k-points, 6 steps): 8 s on 16 vCPUs (AMD EPYC).", "r²SCAN single point with band energies (16 atoms, 60 k-points, bands at 121 k-points): 7 s on 16 vCPUs (AMD EPYC).", "r²SCAN single point with band energies, 2 runs (16 atoms, 60 k-points): 7 s (bands at 27 k-points) and 8 s (bands at 32 k-points) on 4 vCPUs (AMD EPYC).", "Together these used 8.9 vCPU-minutes."]}}